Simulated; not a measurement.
{"material": "amorphous Zn₆₁Ga₂₃Ge₈Si₈ oxide", "family": "amorphous oxide semiconductors", "design": {"base": "Zn", "second": "Ge", "second_percent": 8, "third": "Ga", "third_percent": 23, "fourth": "Si", "fourth_percent": 8}, "nominal_atomic_percent": {"Ga": 10.11, "Ge": 3.52, "O": 56.04, "Si": 3.52, "Zn": 26.81}, "method": "One cell of this glass, which learned potentials quenched from the melt and DFT then relaxed. One cell's values scatter about the glass's. Springs kept the hot anions from pairing. So fast a quench leaves more disorder than a real glass has, and the composition may really crystallise or unmix. VASP then calculated the cells in r²SCAN+rVV10 at one k-point, without spin. A cell counts as relaxed if no force is over 0.15 eV/Å. A learned potential proposes how the ions follow a strain or a field, and directions in which it slides are pinned. That can leave one cell's modulus a fifth too high. The moduli are Voigt's averages, an upper bound. Neighbours are counted within 1.32 times the cation's usual distance to its three nearest anions, and their means are over the cations. The mean bond length averages each kind of bond's median. The formation energy is from the elements' crystals and molecules, whose runs had their own cutoff and k-meshes, with no correction. The electrons' responses are plain r²SCAN's. The spectrum is of independent electrons on a finer mesh, with the empty bands raised by HSE06's shift. Tauc's line is fitted where α is 30,000 to 200,000 per cm, and no gap is given where it ends well below the cells' lowest transitions. The index is at 633 nm, from ε∞ in a finite field, with that spectrum's dispersion.", "check_against_measurements": {"summary": "Against measurements on dense films and bulk glasses of oxides and oxynitrides, this method's mean error, and its root-mean-square error in a change, were: density 1% low and 5% (45 cases); Young's modulus 18% low and 21% (29 cases); index 1% high and 3% (34 cases); dielectric constant κ 3% low and 37% (76 cases); Tauc gap 13% low and 23% (31 cases, and 1 with no value). Over amorphous materials of all sorts, they were 1% high and 2% for 50 bond lengths, and 1% high and 13% for 53 coordination numbers. No formation energy or thermal conductivity was compared.", "properties": {"density": {"bar": "met", "least_change_taken_as_resolved": "12%"}, "Young's modulus": {"bar": "missed, with an error in a change of 21% (23% among films), against a bar of 11% and 64% for predicting no change", "least_change_taken_as_resolved": "26%"}, "refractive index": {"bar": "missed, with an error in a change of 4.1% among films, against a bar of 3.5% and 19% for predicting no change", "least_change_taken_as_resolved": "7%"}, "dielectric constant κ": {"bar": "missed, with an error in a change of 37% (45% among films), against a bar of 15% and 90% for predicting no change", "least_change_taken_as_resolved": "57%"}, "mean bond length": {"bar": "missed, with an error in a change of 2.7% among films, against a bar of 2% and 22% for predicting no change", "least_change_taken_as_resolved": "4%"}, "mean coordination number": {"bar": "missed, with an error in a change of 13% (15% among films), against a bar of 10% and 69% for predicting no change", "least_change_taken_as_resolved": "17%"}}}, "atoms_in_the_cell": {"Ga": 10, "Ge": 4, "O": 56, "Si": 3, "Zn": 27}, "density_g_per_cm3": 5.086, "youngs_modulus_gpa": 86.367, "mean_coordination": 4.341, "mean_bond_length_angstrom": 1.93, "formation_energy_ev_per_atom": -1.824, "bulk_modulus_gpa": 84.987, "shear_modulus_gpa": 32.454, "failures": [], "structure_from_the_learned_potential": {"cubic_cell_side_angstrom": 10.716, "positions_angstrom": {"Ga": [[2.934, 2.55, 5.21], [3.854, 1.251, 2.425], [9.456, 4.53, 6.731], [6.067, 4.087, 0.584], [9.685, 7.251, 3.137], [1.282, 9.736, 2.358], [2.368, 0.334, 10.263], [1.709, 7.839, 10.634], [0.927, 4.847, 10.288], [8.406, 2.232, 1.933]], "Ge": [[5.355, 8.327, 6.599], [1.862, 6.93, 3.067], [5.754, 9.462, 1.924], [8.169, 1.723, 4.943]], "O": [[2.427, 1.529, 0.959], [8.934, 0.71, 0.825], [2.229, 0.927, 5.67], [9.918, 3.194, 2.192], [5.272, 2.065, 7.597], [4.508, 1.81, 4.455], [9.212, 5.045, 5.0], [0.428, 6.633, 10.115], [5.345, 0.418, 1.739], [0.363, 6.017, 3.16], [6.691, 7.627, 5.723], [3.931, 7.208, 6.624], [7.445, 9.25, 2.447], [8.316, 3.469, 7.869], [4.01, 10.623, 9.619], [8.916, 8.782, 7.959], [0.218, 0.459, 2.883], [1.697, 8.468, 3.951], [1.542, 9.615, 0.408], [4.142, 3.117, 2.186], [5.632, 5.219, 4.188], [7.396, 4.813, 10.059], [5.823, 8.227, 8.28], [7.035, 3.089, 5.091], [5.519, 5.743, 1.11], [7.52, 0.586, 6.122], [8.061, 1.051, 3.34], [9.454, 8.041, 4.806], [1.559, 1.139, 8.848], [1.378, 6.583, 7.151], [1.647, 4.16, 1.095], [10.067, 3.912, 9.788], [1.618, 3.066, 3.934], [7.93, 7.32, 10.013], [3.107, 5.884, 3.706], [2.078, 9.042, 6.718], [10.385, 8.629, 2.116], [4.96, 3.103, 10.145], [7.877, 2.467, 10.248], [7.066, 0.118, 9.61], [10.588, 10.476, 6.154], [2.385, 4.284, 9.206], [5.729, 8.542, 0.43], [2.905, 10.502, 3.017], [4.768, 9.82, 5.937], [2.496, 7.27, 1.466], [2.833, 7.889, 9.065], [3.341, 3.958, 6.351], [9.762, 2.358, 5.177], [9.482, 0.917, 8.84], [0.284, 3.674, 7.141], [5.108, 8.315, 3.155], [7.991, 6.575, 2.76], [8.81, 6.052, 7.637], [5.665, 5.052, 7.562], [6.955, 3.36, 2.036]], "Si": [[8.473, 3.769, 9.476], [2.514, 7.654, 7.439], [8.4, 0.932, 10.028]], "Zn": [[5.493, 0.921, 6.038], [0.393, 8.73, 5.499], [7.396, 8.989, 9.29], [8.588, 7.572, 6.433], [7.546, 5.117, 4.09], [4.793, 6.397, 2.749], [4.651, 5.387, 5.836], [7.012, 8.037, 3.883], [8.996, 10.562, 7.216], [10.454, 3.978, 3.914], [6.923, 6.161, 8.613], [5.387, 1.22, 9.379], [3.19, 3.261, 0.23], [6.571, 3.389, 6.99], [4.255, 3.753, 8.31], [1.819, 4.746, 7.332], [3.136, 9.956, 4.85], [0.419, 1.044, 4.741], [0.122, 2.35, 8.506], [7.073, 6.932, 0.947], [9.148, 10.188, 2.384], [5.614, 3.266, 3.565], [4.521, 8.795, 9.696], [0.808, 2.186, 1.933], [2.656, 4.247, 2.774], [1.477, 0.116, 7.287], [9.637, 7.225, 9.052]]}}, "structure_relaxed_by_dft": {"cubic_cell_side_angstrom": 10.682, "positions_angstrom": {"Ga": [[2.921, 2.533, 5.181], [3.869, 1.262, 2.394], [9.405, 4.477, 6.693], [5.995, 4.068, 0.631], [9.646, 7.223, 3.116], [1.289, 9.714, 2.33], [2.368, 0.348, 10.218], [1.688, 7.822, 10.616], [0.917, 4.84, 10.258], [8.389, 2.238, 1.905]], "Ge": [[5.325, 8.289, 6.585], [1.864, 6.931, 3.1], [5.749, 9.452, 1.933], [8.134, 1.705, 4.924]], "O": [[2.435, 1.544, 0.954], [8.95, 0.678, 0.832], [2.237, 0.897, 5.626], [9.897, 3.206, 2.183], [5.232, 2.045, 7.565], [4.491, 1.792, 4.396], [9.171, 5.04, 4.969], [0.405, 6.621, 10.099], [5.376, 0.453, 1.698], [0.373, 5.998, 3.186], [6.649, 7.561, 5.713], [3.894, 7.171, 6.605], [7.442, 9.213, 2.44], [8.28, 3.412, 7.868], [4.003, 10.562, 9.58], [8.888, 8.726, 7.91], [0.228, 0.466, 2.882], [1.691, 8.464, 3.995], [1.503, 9.608, 0.373], [4.174, 3.144, 2.134], [5.625, 5.207, 4.161], [7.331, 4.789, 10.043], [5.801, 8.19, 8.267], [7.012, 3.085, 5.083], [5.434, 5.741, 1.096], [7.478, 0.554, 6.091], [8.017, 1.049, 3.311], [9.376, 8.048, 4.773], [1.603, 1.201, 8.802], [1.327, 6.572, 7.113], [1.653, 4.171, 1.104], [10.03, 3.909, 9.76], [1.625, 3.067, 3.892], [7.901, 7.289, 9.978], [3.115, 5.887, 3.735], [2.069, 9.026, 6.743], [10.376, 8.59, 2.097], [4.946, 3.073, 10.104], [7.879, 2.454, 10.281], [7.056, 0.12, 9.581], [10.557, 10.455, 6.155], [2.382, 4.29, 9.165], [5.704, 8.5, 0.455], [2.936, 10.443, 2.951], [4.742, 9.781, 5.912], [2.49, 7.294, 1.497], [2.822, 7.812, 9.055], [3.331, 3.946, 6.313], [9.724, 2.358, 5.169], [9.471, 0.91, 8.815], [0.291, 3.651, 7.095], [5.09, 8.338, 3.194], [7.959, 6.54, 2.721], [8.773, 5.992, 7.625], [5.63, 5.036, 7.535], [6.977, 3.43, 2.088]], "Si": [[8.431, 3.763, 9.47], [2.486, 7.621, 7.429], [8.398, 0.917, 10.013]], "Zn": [[5.453, 0.905, 6.012], [0.366, 8.702, 5.515], [7.377, 8.96, 9.266], [8.549, 7.487, 6.4], [7.54, 5.026, 3.974], [4.801, 6.424, 2.761], [4.64, 5.38, 5.798], [7.025, 8.016, 3.897], [8.957, 10.521, 7.197], [10.45, 4.005, 3.893], [6.872, 6.144, 8.587], [5.368, 1.204, 9.358], [3.167, 3.273, 0.194], [6.538, 3.373, 6.978], [4.228, 3.736, 8.274], [1.808, 4.741, 7.279], [3.136, 9.883, 4.791], [0.416, 1.044, 4.739], [0.12, 2.348, 8.473], [7.038, 6.889, 0.937], [9.135, 10.157, 2.405], [5.59, 3.26, 3.576], [4.498, 8.726, 9.692], [0.824, 2.196, 1.941], [2.694, 4.268, 2.754], [1.501, 0.13, 7.271], [9.606, 7.188, 9.014]]}}, "run_times": ["melt and quench on the learned potential PET-MAD-S 1.6 (with VASP's single points, to correct its pressure), 6 runs (98 to 100 atoms): 2,087 to 3,681 s each on 16 vCPUs (AMD EPYC, Intel Xeon).", "r²SCAN+rVV10 relaxation in VASP, 6 runs (98 to 100 atoms): 701 to 3,254 s each on 16 vCPUs (AMD EPYC, Intel Xeon).", "r²SCAN response to a field in VASP, 4 runs (98 to 100 atoms): 1,551 to 2,856 s each on 16 vCPUs (AMD EPYC, Intel Xeon).", "r²SCAN+rVV10 force constants in VASP, 4 runs (98 to 100 atoms): 1,398 to 1,737 s each on 16 vCPUs (AMD EPYC, Intel Xeon).", "r²SCAN+rVV10 elastic constants in VASP, 6 runs (98 to 100 atoms): 1,901 to 2,789 s each on 16 vCPUs (AMD EPYC, Intel Xeon).", "HSE06 levels in VASP, 4 runs (98 to 100 atoms): 160 to 454 s each on 16 vCPUs (AMD EPYC).", "r²SCAN optical spectrum in VASP, 4 runs (98 to 100 atoms): 1,174 to 2,484 s each on 16 vCPUs (AMD EPYC, Intel Xeon)."]}